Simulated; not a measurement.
{"film": "amorphous In–Ga–Zn oxide (In:Ga:Zn = 1:4:1)", "defect": "one added H", "series": "Added H atoms in amorphous In–Ga–Zn oxide (In:Ga:Zn = 1:4:1), from site to site", "method": "Plane-wave PAW DFT in our DFT code, at the one k-point (¼, ¼, ¼) and at the film's own fixed lattice. r²SCAN found the structures, with the middle of a smooth cutoff at 330 eV in the searches and then at 540 eV. HSE06, DD-PBE0 and HISS are single points at those structures, at 510 eV. DD-PBE0 has 1/ε∞ = 0.294 of exact exchange, by the film's calculated ε∞, and HISS is a double range-separated hybrid. An even number of electrons was relaxed without spin, and then tested for a lower magnetic state in r²SCAN, but in the hybrids only at saddles with a narrow gap. \"HSE06, relaxed\" is no single point, but has each structure converged again in HSE06. At each charge DFT relaxed starting structures about the site, and for a full shell that stayed there a learned potential proposed more. The lowest form at the site was taken, which needn't be the lowest in the cell. Where hops were searched, it then settled, step by step, into any lower minimum that it reaches with its electrons kept, either over less than 0.2 eV or, if that minimum is no hop away, by a way no higher than its lowest hop. Values are for the settled form unless they say otherwise. H was searched throughout one sphere, of radius 3.5 Å about an O, so its forms lie at different places. At +1 it's a hydroxyl. At −1 it was searched as H⁻ on metal, and separately as a hydroxyl beside two electrons that metals trap within 4.2 Å of the H, and a level takes the lower of those in each method unless it says otherwise. That second search mostly began by drawing two metals together as the O between them made way. It had no learned potential, hops or settling, so how fast its form arises is unknown, and charge 0 wasn't started from it. A formation energy has the Fermi level at the conduction edge, counts O from ½O₂ and H from ½H₂ at rest, and has Kumagai and Oba's correction for a charge's images. A level (q/q′) is the Fermi level at which those charges tie. Levels are counted from the same method's conduction edge in the perfect cell, with its atoms at rest, so a negative one is in the gap and a positive one in the band. That edge is at Γ, from a 2×2×2 mesh. Electrons that spread over more than a quarter of the atoms are the band's, and give no value. Atoms' shares and charges, lengths and harmonic wavenumbers are r²SCAN's. A free energy adds the ideal gas and three modes for each atom that comes or goes, and no other change in the film's vibrations or edges. To see whether the glass itself had relaxed, each full shell's form was undone, with any missing O put back in the best of up to 25 holes. A form one hop away wasn't, and may include such a gain. It's the end of one of the lowest few hops, and others may end lower. In, Ga and Zn count as bonded to O within 2.65, 2.35 and 2.5 Å, and to H within 2.45, 2.2 and 2.25. A bond to O is broken or made if it passes that by 0.15 Å on both sides. Coordinates are in Å from the O, the vacant site, the H or the middle of two H.", "film's_making": "The film is modelled by 8 cubic, periodic and stoichiometric cells of 174 atoms, with no surface and no hydrogen of their own. A learned potential cooled each from a melt, at 10 K/ps from 1,900 to 700 K, at no pressure. r²SCAN relaxed the cells to zero pressure, though a cube keeps a shear stress of about 1 GPa, and aged them: it put a vacancy (neutral, and +2) or a proton at each O, or a hydride beside each metal atom, relaxed, undid that and relaxed again, and kept any form that was over 0.04 eV lower with no O–O or metal–metal bond. A wider search can still find lower ones. A sputtered or ALD film isn't made so, and its structure may differ.", "known_errors": "At 34 sites r²SCAN's search was repeated with twice the effort and another seed. Of their 60 forms, 49 kept their energy within 0.05 eV. Seven came out lower, by up to 0.4 eV (about 30% of r²SCAN's gap), and four higher, by up to 0.75. Forms in five compositions were relaxed again in cells eight times as large, in r²SCAN at the lower cutoff and with no new search. Some bare vacancies then gave their electrons to the band, and fell by 0.4 to 1.5 eV (30% of r²SCAN's gap or more), so the small cell can hold forms that a film wouldn't. They were all three neutral ones whose filled level lay within 0.3 eV of the conduction edge, three of 13 from there to 0.7, and seven of nine at +1 within 0.6, but none of 13 deeper forms. With electrons kept at the defect, 39 levels moved by 0.05 eV (root mean square; 4% of that gap), and 81 formation energies by 0.06, but 20 others, in which more than five atoms move over 0.5 Å, by 0.18 (15%). At the same structures, 16 r²SCAN levels differed in VASP by 0.04 eV, and 40 formation energies by 0.07 (root mean squares; 3 and 5% of the gap). From each method's conduction edge, 29 levels lay on average 0.57 eV higher in r²SCAN than in the RPA with G₀W₀'s edge, and 0.40 higher in HSE06 (19 and 14% of G₀W₀'s gap). DD-PBE0's and HISS's differed from the RPA's by 2 and 5% of it (root mean squares), though their gaps are 17% wider. Those tests were made before the hydroxyl was searched at −1. With about twice the starts its energy stayed within 0.05 eV at 17 of 24 sites, fell at six, by up to 0.3 eV (about 25% of r²SCAN's gap), and rose at one, by 0.4. A site then also starts from the whole cell's other minima, which lowered about one in eight, by a median of 0.3 eV and up to 1.2. Others may be missed by as much. In cells eight times as large, 20 forms with two electrons trapped beside one H were relaxed again too. Five of the nine whose filled level lay over r²SCAN's conduction edge or within 0.3 eV of it gave them to the band, but none of 11 deeper ones. With their electrons kept, their levels moved by 0.05 eV (root mean square; 3% of r²SCAN's gap). With the hydroxyl, 13 r²SCAN levels differed in VASP by 0.02 eV (2% of the gap), and 11 lay on average 0.57 eV over the RPA's, HSE06's 0.36 over, DD-PBE0's 0.04 under and HISS's 0.06 over (19, 12, 1 and 2% of G₀W₀'s gap). The correction for images puts its whole charge at the H, which by a model of two point charges lowers its level by about 0.02 eV.", "lab_check": "We found no measured thermodynamic level or formation energy of this defect in an amorphous film, so those and their trends with composition are unchecked. r²SCAN and HSE06 make H a shallow donor in crystalline ZnO, In₂O₃ and β-Ga₂O₃, as H or muonium is observed to be, while DD-PBE0 and HISS put its (+1/−1) level 0.3 eV under β-Ga₂O₃'s conduction edge. In dense amorphous InGaZnO₄ each method makes the lowest H⁺ stabler than the lowest H⁻ up to the conduction edge, in all eight cells, and in HSE06 no neutral atom was stable at any of 58 sites, as measured carriers and muons imply. A hydroxyl beside two trapped electrons, which was searched after that check, is stabler than the cell's lowest H⁺ at the edge in one of them in DD-PBE0 and HISS, and in none in r²SCAN or HSE06. With no bar set, H⁻'s filled level there (at the 50 or so sites where it stood out from the valence band) was on average 27% shallower in HSE06 than a measured state that grows with H but may be OH's, and 3 to 6% deeper in HISS and DD-PBE0. Five of hydrogen's harmonic wavenumbers in crystalline ZnO and In₂O₃ were 5.3% from measured ones in r²SCAN (root mean square, with the stretches' anharmonicity taken out), which just misses our bar of 5%. HSE06's gap of amorphous InGaZnO₄ is 21% under measured ones, and DD-PBE0's and HISS's are 8 to 9% over.", "cell": {"atoms": "In12 Ga48 Zn12 O102", "side_Å": 12.87, "film's_density_g/cm³": 5.53}, "site": "cell 4, site 108, an O that was chosen at random, apart from its cell's others", "cell's_gap_eV": {"r²SCAN": 1.89, "HSE06": 3.02, "DD-PBE0": 4.16, "HISS": 3.99, "HSE06, relaxed": 3.07}, "calculated_static_permittivity_in_the_correction": 11.9, "charges": [{"charge": "+1", "starting_structures": "65, of which 17 went to another place or bonding", "hydrogen_is": "a hydroxyl", "hydrogen": [{"nearest_O_Å": 0.983, "next_O_Å": 1.88, "between_those_O_Å": 2.75, "nearest_O's_metals": "Ga at 1.91 Å (4 O), Ga at 1.93 Å (5 O)", "Bader_charge_e": 0.63}], "from_the_chosen_site_Å": 3.03, "film's_change": {"furthest_move": "Ga by 0.78 Å", "move_over_0.5_Å": "1 Ga and 1 O", "bonds_broken": "2 Ga–O", "bonds_made": "1 Ga–O"}, "atoms_within_3.5_Å_xyz": "H 0.00 0.00 0.00; O 0.39 -0.18 0.88; O 0.25 0.85 -1.66; O -2.04 -1.02 0.14; Ga 2.23 -0.59 0.59; Ga -0.87 -1.26 1.87; Ga 1.42 2.21 -0.96; O -0.11 -1.95 -2.08; Zn 1.19 -0.67 -2.53; O 2.71 0.75 -0.62; O 0.59 2.81 0.68; Ga -1.41 1.08 -2.37; O 2.02 -2.22 -0.42; O -2.49 1.69 -1.03; Ga 0.77 2.10 2.38; Ga -3.29 0.28 -0.03; O -0.88 -3.01 1.36; O 2.20 0.84 2.50", "H's_wavenumbers_cm⁻¹": [3413, 1115, 770], "formation_energy_eV": {"r²SCAN": -0.26, "HSE06": -0.01, "DD-PBE0": 0.48, "HISS": 0.43, "HSE06, relaxed": 0.02}, "of_which_the_images'_correction_in_r²SCAN_eV": 0.1, "a_lower_form_one_hop_away": {"hop": "the proton moves to another O", "barrier_in_r²SCAN_eV": 0.37, "formation_energy_eV": {"r²SCAN": -0.46, "HSE06": -0.28, "DD-PBE0": 0.17, "HISS": 0.04, "HSE06, relaxed": -0.25}}, "to_add_for_a_free_energy_eV": {"for its H, against 0.05 bar of H₂": {"100 °C": 0.45}}}, {"charge": "0", "searched_without": "any start from the hydroxyl beside trapped electrons, which with one electron may be a form too, and the lowest", "starting_structures": "2, of which 2 gave electrons to the conduction band", "no_form": "r²SCAN found none here, and the hybrids weren't tried."}, {"charge": "−1", "searched_as": "H⁻ on metal", "starting_structures": "45, of which 6 went to another place or bonding and 8 gave electrons to the conduction band", "hydrogen_is": "H on metal", "hydrogen": [{"nearest_O_Å": 2.339, "its_metals": "Ga at 1.57 Å (4 O)", "Bader_charge_e": -0.41}], "from_the_chosen_site_Å": 2.74, "film's_change": {"furthest_move": "O by 0.56 Å", "move_over_0.5_Å": "1 O", "bonds_made": "1 Ga–O"}, "atoms_within_3.5_Å_xyz": "H 0.00 0.00 0.00; Ga 1.47 0.39 0.37; O -1.11 -1.92 0.73; O 0.56 2.37 0.00; Zn -1.32 2.01 0.43; O 1.84 -1.33 1.26; Ga -1.91 -0.67 1.89; O 2.54 0.15 -1.12; O -0.62 0.39 2.74; Zn -0.59 -1.13 -2.55; O -2.63 0.75 0.92; O -0.31 0.82 -2.77; Ga 0.41 -2.45 1.62; Ga 0.24 2.56 -1.83; O 2.43 1.63 1.53", "H's_wavenumbers_cm⁻¹": [1852, 906, 599], "highest_filled_Kohn–Sham_level_with_over_8%_on_H,_where_near_or_over_the_valence_edge_eV": {"r²SCAN": -1.59, "HSE06": -2.54, "DD-PBE0": -3.64, "HISS": -3.39, "HSE06, relaxed": -2.6}, "formation_energy_eV": {"r²SCAN": 0.89, "HSE06": 0.72, "DD-PBE0": 0.23, "HISS": 0.31, "HSE06, relaxed": 0.68}, "of_which_the_images'_correction_in_r²SCAN_eV": 0.12, "to_add_for_a_free_energy_eV": {"for its H, against 0.05 bar of H₂": {"100 °C": 0.32, "250 °C": 0.44}}}, {"charge": "−1", "searched_as": "a hydroxyl beside two trapped electrons", "starting_structures": "87, of which 15 gave electrons to the conduction band, 15 went to another place or bonding and 2 trapped their charge elsewhere in the film", "hydrogen_is": "a hydroxyl", "hydrogen": [{"nearest_O_Å": 0.984, "next_O_Å": 1.55, "between_those_O_Å": 2.54, "nearest_O's_metals": "Ga at 1.92 Å (5 O), Zn at 2.17 Å (5 O), Zn at 2.31 Å (5 O)", "Bader_charge_e": 0.62}], "trapped_electrons": {"of_the_highest_filled_level": "Ga with 3 O has 21% (and gains 0.66 e), In with 3 O has 17% (and gains 0.56 e)", "closest_of_those_metals": "Ga–In at 2.59 Å, against 3.58 in the perfect film"}, "from_the_chosen_site_Å": 2.87, "film's_change": {"furthest_move": "O by 3.72 Å", "move_over_0.5_Å": "2 O, 1 In and 1 Zn", "bonds_broken": "3 In–O, 3 Ga–O and 1 Zn–O", "bonds_made": "2 Ga–O and 3 Zn–O"}, "atoms_within_3.5_Å_xyz": "H 0.00 0.00 0.00; O 0.42 0.74 -0.49; O -0.58 -1.14 0.88; Ga 2.12 1.23 0.25; Zn 0.14 -0.12 -2.47; Ga -1.42 0.18 2.03; Ga 1.02 -1.62 1.67; O -1.50 -1.05 -1.82; Ga -1.36 -2.26 -0.43; O 2.37 -0.43 1.22; Zn -0.67 2.64 0.24; O -2.09 1.54 0.93; O 0.03 1.14 2.67; O 1.27 3.09 -0.12; O 1.47 -1.65 -2.56", "H's_wavenumbers_cm⁻¹": [3243, 1129, 997], "trapped_electrons'_Kohn–Sham_level_eV": {"r²SCAN": -1.15, "HSE06": -1.89, "DD-PBE0": -2.92, "HISS": -2.54, "HSE06, relaxed": -1.93}, "formation_energy_eV": {"r²SCAN": 0.98, "HSE06": 0.63, "DD-PBE0": 0.14, "HISS": 0.25, "HSE06, relaxed": 0.57}, "of_which_the_images'_correction_in_r²SCAN_eV": 0.08, "to_add_for_a_free_energy_eV": {"for its H, against 0.05 bar of H₂": {"100 °C": 0.45}}, "relaxed_at_+1,_in_r²SCAN_at_the_lower_cutoff": {"over_the_form_given_at_+1_eV": 0.56, "film's_furthest_atom_from_its_first_place_Å": 3.27}}], "level_(+1/−1)_from_the_conduction_edge_eV": {"r²SCAN": 0.58, "HSE06": 0.32, "DD-PBE0": -0.17, "HISS": -0.09, "HSE06, relaxed": 0.28}, "that_level_with_each_form_at_−1_eV": {"searched as H⁻ on metal": {"r²SCAN": 0.58, "HSE06": 0.36, "DD-PBE0": -0.13, "HISS": -0.06, "HSE06, relaxed": 0.33}, "searched as a hydroxyl beside two trapped electrons": {"r²SCAN": 0.62, "HSE06": 0.32, "DD-PBE0": -0.17, "HISS": -0.09, "HSE06, relaxed": 0.28}}, "that_level_with_the_lower_forms_one_hop_away_eV": {"r²SCAN": 0.67, "HSE06": 0.46, "DD-PBE0": -0.02, "HISS": 0.1, "HSE06, relaxed": 0.41}, "stable_charge_at_the_conduction_edge,_before_any_hop": {"r²SCAN": "+1", "HSE06": "+1", "DD-PBE0": "−1", "HISS": "−1", "HSE06, relaxed": "+1"}, "those_methods_agree_on_it": false, "repeats": [{"method": "Exact exchange with RPA correlation in our DFT code, on r²SCAN's orbitals, with a screening cutoff of 200 eV and at the same k-point and structures. The program warns of so coarse a mesh, but in one InGaZnO₄ cell a 2×2×2 one moved a level and two barriers by under 0.01 eV (about 1% of a barrier). The gap and the edge are G₀W₀'s, on r²SCAN, with a 2×2×2 mesh and a screening cutoff of 100 eV, and the images' correction is r²SCAN's.", "cell's_gap_eV": 3.56, "level_(+1/−1)_with_the_first_form_at_−1,_from_the_conduction_edge_eV": -0.14}], "notes": ["In HISS, the other charge is the stable one after that hop.", "In the second form at −1, the film doesn't go back once the defect is undone, but in r²SCAN stays 1.40 eV over where it began."], "note_on_the_runs": "A run of rough relaxations has up to four, with the time of all and the steps of the longest.", "run_times": ["rough r²SCAN relaxations of a search, in our DFT code, 58 runs (174 to 175 atoms): 78 to 4,256 s each on 4 vCPUs (AMD EPYC, Intel Xeon).", "relaxations with a learned potential, and not DFT, 2 runs (175 atoms): 3 to 6 s each on one shared H100.", "r²SCAN relaxation and single point, in our DFT code, 4 runs (174 to 175 atoms): 183 to 281 s each on 8 vCPUs (AMD EPYC, Intel Xeon).", "single points in HSE06, DD-PBE0, HISS, with the search for lower states, in our DFT code, 3 runs (175 atoms): 55 to 67 s each on one H100.", "HSE06 relaxation and single point, in our DFT code, 3 runs (175 atoms): 26 to 34 s each on one H100.", "r²SCAN force constants by finite differences, in our DFT code, 3 runs (175 atoms): 282 to 497 s each on 8 vCPUs (AMD EPYC).", "the molecule H₂ in each method, in our DFT code (2 atoms): 68 s on one H200.", "single point with r²SCAN, then GW, in our DFT code (174 atoms): 40 s on one H100.", "single point with r²SCAN, then the RPA, in our DFT code, 2 runs (175 atoms): 93 to 95 s each on one H100.", "rough r²SCAN relaxations of a search, in our DFT code (174 atoms): 8 s on one H200.", "r²SCAN relaxation and single point, in our DFT code (174 atoms): 13 s on one H200.", "single points in HSE06, DD-PBE0, HISS, with the search for lower states, in our DFT code (174 atoms): 36 s on one H200.", "HSE06 relaxation and single point, in our DFT code (174 atoms): 19 s on one H200.", "single points in r²SCAN, HSE06, DD-PBE0, HISS, with the search for lower states, in our DFT code (174 atoms): 114 s on one H200.", "single points in HSE06, with the search for lower states, in our DFT code (174 atoms): 37 s on one H200."]}